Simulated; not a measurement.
{"formula": "Ge2O3", "space_group": "R-3", "property": "Seebeck coefficient against doping and temperature", "of": {"carriers": "electrons"}, "method": {"name": "Boltzmann equation at a constant relaxation time, on HSE06's bands with spin–orbit coupling, as our own script fitted them to its levels and r²SCAN's", "program": "The DFT code and BoltzTraP2 26.3.1", "known_error": "In our only tests with gaps over 1 eV in r²SCAN, on three oxides and TiCoSb, whose gaps reach 2.2 eV, it fell short of all 14 measured coefficients, typically by a third."}, "notes": ["BoltzTraP2 interpolated the bands from 310 k-points that symmetry leaves distinct, and misses further points near the edges by about 1 meV.", "Each mass is that of one parabolic band with as many electrons and the same conductivity or Seebeck coefficient.", "The values without an axis are for grains of all orientations side by side.", "While one sign of carrier conducts, the coefficient depends on how the relaxation time changes with energy, and not on its length. The second set of values has scattering in proportion to the density of states, which in doped crystals missed measurements by more, nearly always falling short, and sometimes had the wrong sign.", "The highest power factor is sought among the dopings of 10¹⁷ to 10²¹ per cm³ that give the coefficient the carriers' own sign, and leave the Fermi level within 0.5 eV of the gap.", "Doping only moves the Fermi level in the static crystal's bands, which is crude at 10²¹ per cm³. Phonon drag and polarons are left out, and whether the crystal can be so doped or so heated isn't calculated.", "The remaining notes are on the crystal's structure and ground state.", "The gap in r²SCAN+rVV10 is typically 20 to 30% too narrow, by our tests."], "values": {"net_doping_per_cm3": [1e+18, 1e+19, 1e+20, 1e+21], "seebeck_coefficient_microvolt_per_K": {"300 K": [-677, -478, -281, -96], "600 K": [-739, -541, -342, -146], "900 K": [-771, -573, -374, -176]}, "seebeck_coefficient_with_scattering_by_density_of_states_microvolt_per_K": {"300 K": [-651, -453, -260, -89], "600 K": [-729, -531, -334, -145], "900 K": [-767, -569, -370, -175]}, "seebeck_coefficient_by_axis_microvolt_per_K": {"a": {"300 K": [-675, -477, -279, -93], "600 K": [-736, -538, -339, -143], "900 K": [-767, -569, -370, -172]}, "c": {"300 K": [-682, -484, -287, -105], "600 K": [-749, -551, -352, -156], "900 K": [-782, -584, -386, -187]}}, "conductivity_over_relaxation_time_1e18_per_ohm_m_s": {"300 K": [0.023, 0.23, 2.3, 22], "600 K": [0.022, 0.22, 2.2, 21], "900 K": [0.021, 0.21, 2.1, 20]}, "conductivity_over_relaxation_time_by_axis_1e18_per_ohm_m_s": {"a": {"300 K": [0.027, 0.27, 2.7, 25], "600 K": [0.025, 0.25, 2.5, 24], "900 K": [0.023, 0.23, 2.3, 22]}, "c": {"300 K": [0.015, 0.15, 1.5, 16], "600 K": [0.015, 0.15, 1.5, 16], "900 K": [0.015, 0.15, 1.5, 15]}}, "fermi_level_above_the_conduction_band_bottom_eV": {"300 K": [-0.14, -0.08, -0.02, 0.08], "600 K": [-0.33, -0.21, -0.09, 0.06], "900 K": [-0.54, -0.36, -0.18, 0.03]}, "conductivity_mass_in_electron_masses": {"300 K": [1.2, 1.2, 1.2, 1.3], "600 K": [1.3, 1.3, 1.3, 1.3], "900 K": [1.4, 1.4, 1.4, 1.4]}, "seebeck_mass_in_electron_masses": {"300 K": [4.1, 4.1, 4.1, 3.4], "600 K": [3.4, 3.4, 3.3, 3.0], "900 K": [2.9, 2.9, 2.8, 2.6]}, "highest_power_factor_over_relaxation_time_1e10_W_per_m_K2_s": {"300 K": 25, "600 K": 46, "900 K": 61}, "doping_at_that_power_factor_per_cm3": {"300 K": 4e+20, "600 K": 7e+20, "900 K": 1e+21}, "seebeck_coefficient_at_that_power_factor_microvolt_per_K": {"300 K": -166, "600 K": -175, "900 K": -179}, "gap_of_these_bands_eV": 3.89}, "structure": {"cell": {"a": 4.837, "c": 19.571}, "sites": [["Ge", "6c", 0, 0, 0.1042], ["Ge", "6c", 0, 0, 0.3331], ["O", "18f", 0.0007, 0.3507, 0.053]], "relaxed_in": "r²SCAN+rVV10", "starting_structure": "a calculated one from the Open Quantum Materials Database"}, "ground_state": {"method": "r²SCAN+rVV10", "program": "dft", "energy_above_hull_meV_per_atom": 105, "magnetic_order": "none"}, "notes_on_the_results": {"notes": ["The bands are r²SCAN's, corrected by a fit to HSE06's own levels at 47 k-points. Near the edges the fit misses a point that is left out of it by about 2 meV, on average.", "The bands have a gap of 3.89 eV, against a gap of 3.27 eV in r²SCAN with spin–orbit coupling.", "Within 0.3 eV of their bottom, the conduction bands have minima at a point near k = (0.35, 0.23, 0.47) (6 valleys). Here k is in the reciprocal axes of the conventional cell. Valleys with a barrier of under 15 meV between them count as one."]}, "run_times": {"this_property": ["r²SCAN single point, 2 runs (10 atoms): 4 s (81 k-points) and 7 s (320 k-points) on 4 vCPUs (AMD EPYC).", "r²SCAN single point with band energies, 3 runs (10 atoms, 81 k-points): from 6 s (bands at 33 k-points) to 8 s (bands at 99 k-points) on 4 vCPUs (AMD EPYC), summing to 20 s.", "r²SCAN+SOC single point with band energies, 6 runs (10 atoms, 81 k-points): from 7 s (bands at 24 k-points) to 42 s (bands at 107 k-points) on 16 vCPUs (Intel Xeon), summing to 1.7 min.", "r²SCAN+SOC single point with band energies (10 atoms, 81 k-points, bands at 4 k-points): 11 s on 4 vCPUs (Intel Xeon).", "Gaussian-process model of a hybrid's correction to the bands, 3 runs: 1 to 2 s each on 4 vCPUs (AMD EPYC), summing to 4 s.", "HSE06+SOC single point with band energies, 2 runs (10 atoms, 32 k-points, light settings): 99 s (bands at 17 k-points) and 3.0 min (bands at 22 k-points) on 16 vCPUs (Intel Xeon).", "BoltzTraP2, band interpolation and Boltzmann transport (10 atoms, 4 bands, 310 irreducible k-points): 5 s on 4 vCPUs (AMD EPYC).", "BoltzTraP2, band interpolation and search for valleys (10 atoms, 4 bands, 310 irreducible k-points): 3 s on 4 vCPUs (AMD EPYC).", "Together these used 1.7 vCPU-hours."]}}